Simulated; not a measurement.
{"formula": "K3LaNp2Te6", "space_group": "C2/m", "property": "band gap", "method": {"name": "HSE06, without phonons or spin–orbit coupling", "program": "dft", "known_error": "We have no test on such magnets, and in our tests on four magnetic dioxides of actinides HSE06 missed the measured gap by 0.3 eV on average."}, "notes": ["The least direct gap is taken within one spin.", "Spin–orbit coupling, which is left out, splits the 5f bands of neptunium, and may change this gap markedly.", "HSE06 with spin–orbit coupling isn't set up here for magnets.", "Coordinates of k are in the reciprocal axes of the conventional cell.", "The remaining notes are on the crystal's structure and ground state.", "A partly filled 5f shell has several states in r²SCAN, and a calculation can end in one that is up to 0.1 eV per atom above the lowest, with another gap and another ranking of the magnetic orders.", "The ground state's moments on neptunium are the spins alone, without the orbital moments that spin–orbit coupling brings. The real moments on neptunium, and their order, may be quite different, or they may vanish.", "Spin–orbit coupling, which is left out, splits the 5f bands of neptunium, and may change the band gap markedly.", "r²SCAN+rVV10 can choose the wrong magnetic order, or give one to a crystal that really has none."], "caution": "Some of these results are doubtful; see the notes after them.", "values": {"band_gap_eV": 1.5, "gap_type": "indirect", "valence_top_at": "Γ", "conduction_bottom_at": "zone-boundary point k = (0.5, 0.5, −0.5)", "least_direct_gap_eV": 1.96, "least_direct_gap_at": "zone-boundary point k = (0, 1, 0)", "band_gap_with_spin_orbit_eV": null}, "structure": {"cell": {"a": 7.992, "b": 13.872, "c": 8.517, "beta": 108.36}, "sites": [["K", "2a", 0, 0, 0], ["K", "4g", 0, 0.3349, 0], ["La", "2d", 0, 0.5, 0.5], ["Np", "4h", 0, 0.1669, 0.5], ["Te", "4i", 0.2336, 0, 0.7176], ["Te", "8j", 0.242, 0.3311, 0.7183]], "relaxed_in": "r²SCAN+rVV10", "starting_structure": "a calculated one from the Alexandria database"}, "ground_state": {"method": "r²SCAN+rVV10", "program": "dft", "energy_above_hull_meV_per_atom": 0, "band_gap_eV": 0.92, "magnetic_order": "ferromagnetic", "kind_of_order_is_decided_in_this_method": false}, "notes_on_the_results": {"notes": ["Both edges belong to the majority spin.", "HSE06's state is the lower of two that were found with the d or f orbitals filled differently, by 15 meV per atom.", "The remaining notes are on the crystal's structure and ground state.", "The magnetic order is undecided, since the states that were compared may fill their orbitals differently.", "The gap depends on the magnetic order: on the k-points of the final runs in r²SCAN+rVV10, an order with opposed spins at +2.6 meV per Np has a gap about 0.3 eV wider than the given order's."]}, "run_times": {"this_property": ["HSE06 single point with band energies (12 atoms, 3×3×3 k-mesh, bands at 8 k-points, spin-polarised): 23 min on 16 vCPUs (Intel Xeon).", "HSE06 single point with band energies (12 atoms, 3×3×3 k-mesh, bands at 8 k-points, spin-polarised): 8.6 min on 32 vCPUs (Intel Xeon).", "PBEsol+U single point, 3 runs (12 atoms, 8 k-points, spin-polarised): 17 s to 3.5 min each on 4 vCPUs (Intel Xeon), summing to 5.2 min.", "PBEsol+U search for the lowest filling of the orbitals (12 atoms, 8 k-points, spin-polarised, light settings): 5.2 min on 4 vCPUs (Intel Xeon).", "Together these used 11 vCPU-hours."]}}